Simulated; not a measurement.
{"formula": "C4H10O3S", "space_group": "P2_1/c", "property": "refractive index and optical absorption", "method": {"name": "r²SCAN+rVV10 by independent particles, moved to HSE06's gap, without excitons, local fields, phonons or spin–orbit coupling", "program": "dft", "known_error": "In our tests on three crystals of molecules or rare-gas atoms the refractive index was 6 to 9% too high, partly because their relaxed cells are denser than the measured ones."}, "notes": ["The onsets rest on HSE06's gap, which is too narrow in such crystals, and leave out excitons, which lower a real edge and so take back much of that error, or reverse it. In our two tests, that gap lay 0.3 and 0.4 eV above the measured edge of absorption.", "Coordinates of k are in the reciprocal axes of the conventional cell.", "The remaining notes are on the crystal's structure and ground state.", "In a crystal of molecules, the gap in r²SCAN+rVV10 was typically 35 to 45% narrower than by G₀W₀ in our tests."], "structure": {"cell": {"a": 10.969, "b": 4.669, "c": 14.166, "beta": 123.43}, "sites": [["C", "4e", 0.0124, 0.22, 0.1353], ["C", "4e", 0.1407, 0.6945, 0.9019], ["C", "4e", 0.4285, 0.6704, 0.0608], ["C", "4e", 0.4346, 0.246, 0.8279], ["H", "4e", 0.0387, 0.1946, 0.5764], ["H", "4e", 0.0881, 0.1821, 0.7184], ["H", "4e", 0.1005, 0.6409, 0.6311], ["H", "4e", 0.1544, 0.4624, 0.9119], ["H", "4e", 0.1674, 0.7288, 0.3424], ["H", "4e", 0.3451, 0.1153, 0.3139], ["H", "4e", 0.3441, 0.6182, 0.2548], ["H", "4e", 0.4061, 0.0585, 0.5588], ["H", "4e", 0.4366, 0.7296, -0.0102], ["H", "4e", 0.448, 0.2156, 0.2576], ["O", "4e", 0.0218, 0.5829, 0.6404], ["O", "4e", 0.2381, 0.7348, 0.1192], ["O", "4e", 0.4036, 0.5462, 0.3327], ["S", "4e", 0.2706, 0.6393, 0.5359]], "relaxed_in": "r²SCAN+rVV10", "starting_structure": "a measured one from the Crystallography Open Database"}, "values": {"refractive_index_at_long_wavelengths": 1.62, "electronic_permittivity": 2.63, "refractive_index_at_589_nm": 1.64, "refractive_index_at_589_nm_by_polarisation": {"along b": 1.6, "at 17° from a": 1.66, "at 51° from c": 1.66}, "birefringence_at_long_wavelengths": 0.051, "birefringence_at_589_nm": 0.054, "abbe_number": 58, "onset_of_direct_absorption_at_1_per_μm_eV": 6.35, "onset_above_band_gap_eV": 0.27, "onset_of_direct_absorption_at_10_per_μm_eV": 7.13, "direct_absorption_at_589_nm_per_μm": 0, "efficiency_of_an_ideal_solar_cell_0.5_μm_thick_by_direct_absorption_percent": 0.0}, "ground_state": {"method": "r²SCAN+rVV10", "program": "dft", "energy_above_hull_meV_per_atom": 179, "magnetic_order": "none"}, "notes_on_the_results": {"notes": ["Every transition is moved up by 1.22 eV, which makes the least direct gap 6.23 eV, as in HSE06. The band gap in HSE06 is 6.08 eV, and without phonons nothing is absorbed between the two.", "The transition across r²SCAN+rVV10's least direct gap, at the zone-boundary point k = (0.5, 0, 0), is forbidden or nearly so: its Kane energy 2|p|²/m is under 0.01 eV. The first transition at that point whose mean Kane energy is 1 eV or more lies 0.94 eV higher.", "Some polarisation reaches 1 per μm at 6.31 eV, and at 6.45 eV all of them do, a spread of 0.14 eV. The first polarisation lies at 9° from c and the last at 21° from a, 69° apart.", "Up to 13 eV, the mean ε₂, smoothed by 0.1 eV, has peaks of 1.7 at 7.3 eV, 1.7 at 8.6 eV and 3.1 at 12.2 eV."]}, "run_times": {"this_property": ["HSE06 single point with band energies (72 atoms, 12 k-points, bands at 6 k-points): 62 s on 16 vCPUs (Intel Xeon).", "r²SCAN+rVV10 single point with independent-particle optics (72 atoms, 30 k-points, 258 bands, k·p interpolation between the k-points): 27 s on 16 vCPUs (AMD EPYC).", "r²SCAN+rVV10 single point with independent-particle optics (72 atoms, 30 k-points, 1 k-point for the optics, 110 empty bands): 15 s on 16 vCPUs (AMD EPYC).", "Together these used 28 vCPU-minutes."]}}